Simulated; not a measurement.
{"formula": "GaUCl6", "space_group": "C2/m", "property": "Bader charges", "method": {"name": "r²SCAN+rVV10, with Bader's analysis of the density", "program": "our DFT code", "known_error": "In our tests on over 100 crystals, our DFT code's and VASP's mean charges of an element differed by 0.01 e in the median, and by about 0.3 e at most, in perchlorates, where our DFT code's match a calculation with all the electrons."}, "notes": ["A Bader charge is not an oxidation state: in a salt it's usually smaller, and in an alloy it also counts how the atoms share the space.", "Our own script averages the atoms' charges, and gives any maximum of the density on a bond between two like atoms of a non-metal or metalloid to those atoms.", "The values leave out spin–orbit coupling.", "The remaining notes are on the crystal's structure and ground state.", "A partly filled 5f shell has several states in r²SCAN, and a calculation can end in one that is up to 0.1 eV per atom above the lowest, with another gap and another ranking of the magnetic orders. In our tests against measurement, r²SCAN bound uranium's fluorides and chlorides too strongly, by 0.06 to 0.24 eV per atom, and most at its highest valences.", "The ground state's moments on uranium are the spins alone, without the orbital moments that spin–orbit coupling brings. The real moments on uranium, and their order, may be quite different, or they may vanish.", "r²SCAN puts the filled 5f levels of uranium too high and the empty ones too low, so the real gap may be much wider than r²SCAN's, as it was by 1.5 to 2 eV in our tests of three dioxides.", "With spin–orbit coupling a gap in r²SCAN+rVV10 is usually too narrow, so it needn't be nearer the real one than the gap without.", "r²SCAN+rVV10 can choose the wrong magnetic order, or give one to a crystal that really has none."], "values": {"mean_charges_e": {"Ga": 0.83, "U": 2.48, "Cl": -0.55}, "mean_basin_volumes_Å3": {"Ga": 22.4, "U": 17.4, "Cl": 32.5}}, "structure": {"cell": {"a": 6.938, "b": 10.63, "c": 6.663, "beta": 104.55}, "sites": [["Ga", "2a", 0, 0, 0], ["U", "2d", 0, 0.5, 0.5], ["Cl", "4i", 0.2397, 0, 0.7054], ["Cl", "8j", 0.1996, 0.336, 0.7419]], "relaxed_in": "r²SCAN+rVV10", "starting_structure": "a calculated one from the Alexandria database"}, "ground_state": {"method": "r²SCAN+rVV10", "program": "our DFT code", "energy_above_hull_meV_per_atom": 160, "magnetic_order": "antiferromagnetic"}, "run_times": {"this_property": ["Our DFT code, r²SCAN+rVV10 single point with Bader charges (16 atoms, 90 k-points, spin-polarised): 68 s on 16 vCPUs (Intel Xeon)."]}}